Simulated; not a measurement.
{"formula": "C7H11NO4S", "space_group": "P-1", "property": "band gap", "method": {"name": "HSE06, without phonons or spin–orbit coupling, but for the values that name the coupling", "program": "dft", "known_error": "In our tests on crystals of molecules or rare-gas atoms, HSE06's gap was 2 to 4.6 eV narrower than our G₀W₀'s and 3.8 narrower than one measured band gap, though 0.3 above one edge of absorption."}, "notes": ["Coordinates of k are in the reciprocal axes of the conventional cell."], "values": {"band_gap_eV": 5.21, "gap_type": "direct", "valence_top_at": "zone-boundary point k = (0.5, −0.5, 0)", "conduction_bottom_at": "zone-boundary point k = (0.5, −0.5, 0)", "least_direct_gap_eV": 5.21, "band_gap_with_spin_orbit_eV": 5.21}, "structure": {"cell": {"a": 5.847, "b": 8.475, "c": 8.67, "alpha": 92.41, "beta": 97.47, "gamma": 96.28}, "sites": [["C", "2i", -0.0004, 0.2301, 0.3238], ["C", "2i", 0.0753, 0.7008, 0.3735], ["C", "2i", 0.1142, 0.2184, 0.6028], ["C", "2i", 0.1483, 0.1862, 0.4487], ["C", "2i", 0.1911, 0.694, 0.6474], ["C", "2i", 0.2293, 0.6584, 0.4957], ["C", "2i", 0.2725, 0.1688, 0.7372], ["H", "2i", -0.0316, 0.5886, 0.1549], ["H", "2i", 0.0323, 0.2064, 0.2053], ["H", "2i", 0.1492, 0.761, 0.1524], ["H", "2i", 0.1777, 0.0901, 0.81], ["H", "2i", 0.2493, 0.5912, 0.2143], ["H", "2i", 0.2965, 0.1262, 0.4264], ["H", "2i", 0.3372, 0.8803, -0.0069], ["H", "2i", 0.2777, 0.022, 0.0934], ["H", "2i", 0.3559, 0.2711, 0.8127], ["H", "2i", 0.3741, 0.5958, 0.4731], ["H", "2i", 0.4075, 0.1052, 0.6962], ["O", "2i", 0.2189, 0.9146, 0.0531], ["O", "2i", 0.2473, 0.5688, 0.9161], ["O", "2i", 0.5197, 0.7933, 0.873], ["O", "2i", 0.4662, 0.4627, 0.2626], ["N", "2i", 0.1125, 0.6589, 0.2148], ["S", "2i", 0.3889, 0.6428, 0.8052]], "relaxed_in": "r²SCAN+rVV10", "starting_structure": "a measured one from the Crystallography Open Database"}, "ground_state": {"method": "r²SCAN+rVV10", "program": "dft", "energy_above_hull_meV_per_atom": 142, "band_gap_eV": 4.39, "magnetic_order": "none"}, "notes_on_the_results": {"notes": ["Spin–orbit coupling doesn't change the gap in r²SCAN on this structure, and so is taken not to change HSE06's.", "The remaining notes are on the crystal's structure and ground state.", "Its volume ends 6% smaller than in the measured structure from which it began. The calculation leaves out thermal and zero-point expansion."]}, "run_times": {"this_property": ["HSE06 single point with band energies (48 atoms, 18 k-points, bands at 7 k-points): 35 s on 16 vCPUs (AMD EPYC).", "r²SCAN single point, 2 runs (48 atoms): 6 s (24 k-points) and 16 s (112 k-points) on 16 vCPUs (AMD EPYC).", "r²SCAN single point with band energies, 2 runs (48 atoms, 24 k-points): 9 s (bands at 30 k-points) and 18 s (bands at 108 k-points) on 16 vCPUs (AMD EPYC).", "r²SCAN+SOC single point with band energies (48 atoms, 24 k-points, with a search for the band edges over many further k-points): 18 s on 16 vCPUs (AMD EPYC).", "Together these used 27 vCPU-minutes.", "Of these, the runs added for a study of the band edges with spin–orbit coupling (methods run: r²SCAN, r²SCAN+SOC) used 18 vCPU-minutes.", "A calculation may also rest on runs that weren't added for it."]}}